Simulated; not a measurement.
{"formula": "K3InSb2", "space_group": "Ibam", "property": "effective masses", "method": {"name": "r²SCAN+rVV10 without spin–orbit coupling or phonons, as the bare bands' conductivity masses, averaged over each edge's carriers at 300 K", "program": "The DFT code and BoltzTraP2 26.3.1", "known_error": "In our tests against HSE06 with spin–orbit coupling, r²SCAN's mean masses were 8% off for the electrons of 12 semiconductors and 13% off for the holes of nine, which were mostly too light."}, "notes": ["A carrier's mass is the harmonic mean over directions.", "The distance to the next band is the least at one k-point, among the states within 0.1 eV of the edge.", "Spin–orbit coupling on its heavy atoms can change the masses markedly.", "Coordinates of k are in the reciprocal axes of the conventional cell.", "The remaining notes are on the crystal's structure and ground state.", "Without spin–orbit coupling, a narrow gap in r²SCAN+rVV10 of a compound of Sb, Te, Hg or Tl can be too wide as well as too narrow.", "With spin–orbit coupling a gap in r²SCAN+rVV10 is usually too narrow, so it needn't be nearer the real one than the gap without."], "caution": "Some of these results are doubtful; see the notes after them.", "structure": {"cell": {"a": 8.242, "b": 15.346, "c": 7.378}, "sites": [["K", "4a", 0, 0, 0.25], ["K", "8j", 0.2035, 0.3248, 0], ["In", "4b", 0.5, 0, 0.25], ["Sb", "8j", 0.1975, 0.6017, 0]], "relaxed_in": "r²SCAN+rVV10", "starting_structure": "a calculated one, made by putting other elements into a structure from the Materials Project or the Crystallography Open Database and relaxing it with the learned potential PET-OMat"}, "values": {"electron_mass_mₑ": 0.64, "electron_masses_by_direction_mₑ": {"along a": 0.55, "along c": 0.64, "along b": 0.77}, "electron_density_of_states_mass_mₑ": 1.0, "effective_density_of_conduction_states_at_300_K_per_cm3": 2.6e+19, "conduction_bottom_at": "near k = (0, 1, 0.24)", "distance_to_the_next_conduction_band_eV": 0.46, "hole_mass_mₑ": 3.0, "hole_masses_by_direction_mₑ": {"along c": 1.9, "along a": 3.4, "along b": 5.9}, "hole_density_of_states_mass_mₑ": 7.9, "effective_density_of_valence_states_at_300_K_per_cm3": 5.6e+20, "valence_top_at": "zone-boundary point k = (0, 1, 0)", "distance_to_the_next_valence_band_eV": 0.0}, "ground_state": {"method": "r²SCAN+rVV10", "program": "dft", "energy_above_hull_meV_per_atom": 0, "magnetic_order": "none"}, "notes_on_the_results": {"notes": ["HSE06 puts the conduction bottom at Γ, so the electrons' masses may differ from these.", "HSE06 puts the valence top at Γ, so the holes' masses may differ from these.", "With spin–orbit coupling the valence top is at Γ, so the holes' masses may differ from these."]}, "run_times": {"this_property": ["r²SCAN+rVV10 single point with band energies, 6 runs (12 atoms, 3×3×3 k-mesh): from 5 s (bands at 30 k-points) to 22 s (bands at 320 k-points) on 16 vCPUs (AMD EPYC), summing to 94 s.", "r²SCAN+rVV10 single point with band energies (12 atoms, 3×3×3 k-mesh, bands at 1 k-point): 16 s on 4 vCPUs (Intel Xeon).", "BoltzTraP2, band interpolation and Boltzmann transport (12 atoms, 6 bands, 704 irreducible k-points): 13 s on 4 vCPUs (Intel Xeon).", "Together these used 27 vCPU-minutes."]}}